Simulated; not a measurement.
{"film": "Co", "face": "Co(0001)", "precursor": "Co(iPr-amd)2", "co_reactants": ["NH3"], "abbreviations": {"HiPr-amd": "N,N'-diisopropylacetamidine, C8H18N2", "iPr-amd": "N,N'-diisopropylacetamidinate, C8H17N2"}, "about": "A calculated cycle of thermal atomic layer deposition (ALD), in growth on one face of the film itself, so it says nothing of nucleation on another material. Its values are calculated, and use a measurement only where they say so. The precursor and the process may never have been tried, and volatility wasn't calculated. * marks an adsorbed species, (g) a gas and (s) a solid. Formulas show which atoms are joined, and no multiple bonds.", "caveat": "In rev-vdW-DF2's tests of this slab with Cl, CO and an adatom, a finer k-mesh than the energies' moved an energy of adsorption by up to 0.02 eV (1.2%), a wider cell (where the site was the same) by 0.01 eV (0.7%), and more held layers by 0.02 eV (0.9%), where the percentages are of those energies' mean size. r²SCAN+rVV10 makes the clean slab a stronger magnet than rev-vdW-DF2 does (1.80 μB an atom against 1.67), and can stand apart on it: counted from CH₄ and H₂, it puts a C atom 0.67 eV higher, against at most 0.13 on the pure metals without spin.", "series": ["Thermal ALD on Co(0001) with NH3, in which the metal's precursor changes", "Thermal ALD on Co(0001) from Co(iPr-amd)2, in which the co-reactant changes", "Thermal ALD from Co(iPr-amd)2 and NH3, in which the film or its face changes"], "conditions": "Co(iPr-amd)2 at 10 Pa for 2 s, then NH3 at 100 Pa for 10 s, each followed by 5 s in vacuum.", "method": {"slab": "The slab was cut from the crystal at rev-vdW-DF2's lattice (a = 2.478, c = 4.003 Å), and is 6.0 Å thick, with its lowest 50% of atoms held. It's a magnet in rev-vdW-DF2, with up to 1.7 μB on an atom, and the learned potentials that proposed its structures take no spin.", "dft": "Plane-wave PAW DFT in our DFT code. Each adsorbed fragment and each step was calculated alone on a slab about 11 to 14 Å wide. Learned potentials proposed poses and paths, and rev-vdW-DF2 gave the structures and the adsorbates' harmonic vibrations. r²SCAN+rVV10, optB88-vdW and RPBE are single points on those. optB88-vdW is close kin to rev-vdW-DF2, so their agreement shows little. RPBE has no dispersion, and can leave a molecule unbound on those structures, which acts as a false barrier to its landing, so its kinetics means little for bulky precursors.", "network": "The steps were listed by rule: the loss of each ligand, the scissions of small fragments, chosen transfers of H and of ligands, and the ways to volatile products. A step outside that list may be faster. A metal complex or silane that any of our cycles doses is taken only in the pose in which it lands, even where a step makes it on the face. Some have a form that is lower by 0.2 to about 2 eV, so such a step can be far too slow. A larger ligand breaks down only by the one or two routes that a rough search with the learned potential PET-MAD found easiest, and takes H in one order. That choice matters: for one Ru precursor, adding other cycles' carbon fragments cut the growth 7 to 600 times, and the precursor's own deposition thousands of times.", "rates": "Harmonic transition-state theory, on the adsorbates' own modes less a saddle's lowest, with those under 50 cm⁻¹ raised to that, and ideal gases with their full entropy. There's no tunnelling, and equivalent paths count once. Diffusion and a molecule's landing in its adsorbed state are assumed to have no barrier. An atom joins or leaves a solid, with no barrier, as a bare adatom. On a flat face a lone one usually lies well above the solid, so the last ligand may leave more easily at a real step or island. A metal atom can also do so with one of the face's O, as at a kink, and in a further run with one halogen. Either can give etching, which may or may not be real. Where DFT's layers of a compound film's own elements, or of Al or Zn, gather into islands, atoms also pass straight between those and the solids, which can speed etching as well as growth, though a step's values are a lone adatom's. Other atoms first have to leave theirs.", "simulation": "Our own mean-field rate equations, with 15 sites a nm² and nothing fitted to measurements, ran from the clean face for up to 100 cycles. Residues can go on building up for thousands, so even a growth that isn't marked as still changing may later fall, or stop. By-products never return, one with a metal, Si or B but no C or H leaves no faster than its vapour pressure in that functional allows (where it isn't also a reactant, and the calculated solids and 100 Pa of O2 can make it up; RPBE's is often many powers of ten above the others', and can give false etching), and the face keeps its structure. In a cycle, residues stay on top and block the face, and a solid that their chemical potentials favour is only noted. The precursor was also run by itself, on the steps that all its cycles on this face share, and once more with its metal's carbides, nitrides, oxides and phosphides free to grow and one atomic layer of the film within reach. Any carbon of its own can also become graphite, with no barrier, in a third such run, and in no other. In those three its own O, and its N except on a nitride, are crowded as its other fragments are. No other solid has a surface of its own, so the model can miss the growth of an oxide that ends a real window. The cycles ended sooner only where they repeated exactly, or were very slow to integrate. Any others are marked as still changing if their deposit varied by over 5% plus 0.005 atoms a nm² in the last 30, unless they swing. A swing's mean can depend on the time steps. Bare foreign adatoms that are under 1e-20 a site name no solid, unless the face also holds islands of them, or bare carbon chains.", "crowding": "A fragment's binding weakens as in DFT's layers of it, or of one with the same two or more atoms other than H, and steeply beyond the densest, which a small cell can make too sharp for a large ligand. Any other, and NH3, is raised by the layer's spreading pressure times its van der Waals footprint, and if it's volatile by at most its binding. Any attraction in DFT's layers is left out, unless single atoms gather into islands. A gas with a calculated vapour pressure counts as volatile above 1e-4 Pa, a sharp switch that can itself start or stop the growth. Only this cycle's own layers lend their curves, so another cycle on this face may crowd the same fragment differently. A molecule that may lie on top of the layer takes almost no room, so one that evaporates slowly can pile up past a layer. A metal complex's saddle is raised as its reactants are, and any other by the mean of its two sides. There are no hydrogen bonds between unlike species, so NH3 and H2O are hindered too much. In 5678 of our rev-vdW-DF2 calculations of a fragment or a saddle in a layer of another, made after this rule was chosen, the mean rise was 0.52 eV, and 0.80 eV by this rule, whose mean error was 0.50 eV (77% of the rises' mean size). 40% of those layers were of O, CO, Cl or F, and 75% on pure metals. A full layer can jam, since a step's products need their whole size in it, which can give a false lack of growth. Growth can be very sensitive to those sizes: making one residue 7% smaller cut one cycle's a hundredfold, and giving fragments that differ only in H their own sizes, in place of one, moved some onsets by over 200 K, in several functionals alike. The model also assumes that H crowds only H, that bare metal atoms crowd only each other, that a co-reactant's own O, N, halogen, Si, B, Al or Zn species crowd only each other (but for O beside a halide or oxide precursor), and that all the rest crowd each other. In DFT's layers those groups do crowd each other. The assumption stands in for a real layer's defects and for reactions on top of it, so the groups' amounts can add up to more than a real face holds. One further run has a single group. Where a layer was calculated in two cells, and its lone fragment binds more strongly in the wider one than in the narrower, that gain is left out, as is any smaller repulsion."}, "checks_against_measurements": ["This model missed our pass mark against published processes (70% of each outcome right, and temperatures within 50 K, better than guessing their median and 75% in order). So did an earlier version, whose cases guided its changes. It ran at its own doses, on flat faces, and is fitted to no case, but wasn't built blind to any. Growth counted, self-limited or not, at any temperature that the paper tried, unless one foreign solid stayed favoured. The figures are rev-vdW-DF2's. Its new cases are too few for a pass. Of 6 processes that grew the metal, it grew it in 3, but all of those are just old cases with one more dose. In 6 that grew an oxide or a nitride, it grew no metal, but nothing else either. For 7 precursors, its temperatures of decomposition were a mean 219 K from the published ones (42% of the absolute temperature; +162 K with its sign), or 120 K (23%; +40 K) if their carbon can become graphite, against 85 K for guessing their median. Many of the published ones are only upper bounds, and one is disputed. On the old cases, which are no test of the changes, it grew the metal in 19 of the 24 that did (RPBE in 4, and rev-vdW-DF2 in 2 if every adsorbate crowds every other), and wrongly in 3 of the 11 that didn't. It was off by 78 K (16%; +58 K) in 18 lowest reported temperatures of growth, against 47 K for guessing, and by 267 K (50%; +255 K) in 8 of decomposition, or 126 K (24%; +37 K) with graphite, against 86 K. Temperatures outside 50 to 650 °C count as those ends, and without graphite 9 of the 15 precursors didn't decompose below 650 °C. Most of the processes that grew the metal burn the ligands of Ru, Rh or Ir, and none confirms the model's growth from a chloride, or of a silicide or an aluminide.", "The model also missed our pass mark on published processes for Co, Cu, Ni, Pt, W and four nitrides, with no silicide or aluminide among them. They were listed beforehand, but the model was then changed after runs on closely related cycles, and a few weren't calculated. In rev-vdW-DF2 it grew the metal in 13 of 15 that did (7 if every adsorbate crowds every other, and 4 in RPBE), though two of those were only a Cu precursor's own decomposition. The count stayed at 13 until more of nitrogen's steps were added, which made it 14, but that came after these results had been seen, so the gain is no test. It grew the metal in just 2 of 12 more that had been set aside as poorer tests. It grew a conducting nitride in 2 of 10 that did, and only from 450 °C. Of 28 that gave an oxide, another nitride or nothing, it wrongly grew the conductor in 11 (4 with that crowding), and nothing in 14. With O₂ or O₃ as the only co-reactant, all 12 processes of Co, Cu, Ni and W really gave oxides, but it gave the metal in 7. It was off by a mean 122 K (23% of the absolute temperature; +89 K with its sign) in 11 lowest reported temperatures of growth, most of all on the nitrides, against 79 K for guessing their median. In 11 temperatures of decomposition, many only bounds and none on Cu or Ni, it was off by 264 K (51%; +264 K), or 135 K (26%; +84 K) with graphite, against 66 K. Those figures count as 650 °C the 2 that didn't grow below that, and the 7 that didn't decompose (1 with graphite).", "Against the tabulated enthalpies of 26 whole reactions of 12 precursors (halides, carbonyls and RuO₄), for each molecule of precursor, the mean absolute error was 1.57 eV (47% of the mean size) in rev-vdW-DF2, 1.59 (47%) in r²SCAN+rVV10, 1.94 (57%) in optB88-vdW and 1.76 (52%) in RPBE. Every one was too far uphill in every method, so the methods' spread doesn't show this error. VASP repeated three of them in all but RPBE, and was a further 0.05 to 0.36 eV uphill (2% to 13% of the error). In rev-vdW-DF2, 93 differences between them of over 0.3 eV (5.1 on average) were 15% off, and 95% had the right sign. So rev-vdW-DF2 missed our pass mark (0.5 eV and 15%). For 3 that burn two precursors' ligands, the mean absolute error was 5.53 eV (8.9% of the mean size) in rev-vdW-DF2, 4.46 (7.1%) in r²SCAN+rVV10, 5.67 (9.1%) in optB88-vdW and 4.88 (7.8%) in RPBE. So rev-vdW-DF2 missed our pass mark (the same).", "Against 15 barriers of small molecules on Ru, Rh, Ir and NiAl, derived from measurements (three are those of functionals that match molecular beams, one of them RPBE), the mean absolute error was 0.41 eV (46% of the mean size) in rev-vdW-DF2, 0.50 (55%) in r²SCAN+rVV10, 0.35 (39%) in optB88-vdW and 0.16 (18%) in RPBE. On average rev-vdW-DF2 put the 7 from the gas 0.56 eV (77%) too low, the 5 splittings on the surface 0.29 eV (31%) too low and the 3 recombinations 0.28 eV (22%) too high. In rev-vdW-DF2, 29 differences between them of over 0.2 eV (0.87 on average) were 58% off, and 86% had the right sign. So rev-vdW-DF2 missed our pass mark (0.2 eV and 25%, with differences under 50% off and 85% right in sign). RPBE met it. Trends between faces are barely tested. No measured case had a halogen, a precursor or a large ligand, or was on Mo or a silicide.", "Against 9 binding energies of H, O and small molecules on Ru, Rh and Ir, derived from measurements, the mean absolute error was 0.33 eV (29% of the mean size) in rev-vdW-DF2, 0.49 (43%) in r²SCAN+rVV10, 0.33 (29%) in optB88-vdW and 0.29 (25%) in RPBE. In rev-vdW-DF2, all of them were too strong. RPBE's error is mostly that of NH₃ and two alkanes, which it binds too weakly or not at all. In rev-vdW-DF2, 7 differences between them of over 0.2 eV (0.61 on average) were 25% off, and 100% had the right sign. So rev-vdW-DF2 missed our pass mark (0.2 eV and 25%, with differences under 50% off and 85% right in sign). Trends between faces are barely tested. No measured case had a halogen, a precursor or a large ligand, or was on Mo or a compound."], "this_network": {"fragments": 69, "steps": {"with a saddle": 109, "left out for want of a value": 1}, "layers": 12, "left_out": ["CH3NH2* → CH3* + NH2*"]}, "how_steps_are_given": "Each functional's list is the reaction energy and the barrier (electronic, in eV), and log10 of the rate constant per second at 200, 300 and 400 °C. All are for the bare face, and count from reactants that lie apart, so crowding changes them. A rate is the constant times each reactant's coverage, and a landing's is for one site at its dose's pressure. The bonds and the prefactor are rev-vdW-DF2's, and the prefactor goes with the electronic barrier at 300 °C. The lists of fastest steps rank only scissions, chosen transfers and desorption, and not additions or most other reverse steps, which may be faster.", "cycle": {"simulation": "rev-vdW-DF2's at 375 °C", "outcome": "self-limited growth", "its last cycle's balance for each Co atom, to two figures, without traces but with side reactions, which an endless supply of gas can make huge": "Co(iPr-amd)2(g) + 27 NH3(g) → Co(s) + 0.1 CH3CN(g) + 16 HCN(g) + 50 H2(g) + 7.7 N2(g)", "route": "One closed route along that cycle's net flows, for one unit of Co. Others run beside it, so its net reaction needn't be the balance.", "net": {"reaction": "Co(iPr-amd)2(g) + 12 NH3(g) → Co(s) + 16 HCN(g) + 27 H2(g)", "electronic energy, and free energy at 200, 300 and 400 °C with each gas at 1 bar, in eV": {"rev-vdW-DF2": [36.11, 10.09, 6.03, 1.9], "r²SCAN+rVV10": [40.8, 14.78, 10.72, 6.58], "optB88-vdW": [34.66, 8.65, 4.58, 0.45], "RPBE": [32.77, 6.76, 2.69, -1.44]}, "agreement": "The functionals agree on the sign at 300 °C, where they differ by up to 8.03 eV, or 134% of its mean size.", "by_other_methods": {"about": "Enthalpy at 298 K, partly from measurement. The gases and the solid's free atoms are in each method, in Gaussians, with rev-vdW-DF2's vibrations. The atoms condense by their elements' measured enthalpies of sublimation (CRC Handbook, 2000), and a compound forms from its elements in rev-vdW-DF2. It has no spin–orbit coupling, whose lowering of a heavy atom would put deposition further downhill. No rate or simulation uses it. Against the tabulated enthalpies of 12 reductions of gaseous halides and oxides by H₂, the mean absolute error was 0.46 eV (20% of the mean size) in ωB97M-V, 0.55 (23%) in ωB97M(2) and 0.35 (15%) in CCSD(T). So ωB97M-V missed our pass mark (0.5 eV and 15%). On the 26 reactions by which the slabs' methods were checked, the mean absolute error was 0.72 eV (21% of the mean size) in ωB97M-V, 0.85 (25%) in ωB97M(2) and 0.32 (9.4%) in CCSD(T). On the 3 that burn ligands, the mean absolute error was 1.68 eV (2.7% of the mean size) in ωB97M-V, 1.68 (2.7%) in ωB97M(2) and 0.32 (2.1%) in CCSD(T) (on the 1 that gave a value). No scored case had Rh or Ir. The double hybrid ωB97M(2) can break down on Ni and Co complexes: it gives 4.0 eV for Ni(CO)4 → Ni + 4 CO, over twice CCSD(T)'s 1.9. No scored case had Co.", "enthalpy_at_25_°C_eV": {"ωB97M-V": 31.05, "ωB97M(2)": 29.9}}}, "doses": [{"dose": "Co(iPr-amd)2", "sum": "Co(iPr-amd)2(g) + 8 N* → Co(s) + 12 HCN(g) + 11 H2(g) + 4 C*", "steps": [{"step": "Co(iPr-amd)2(g) → Co(iPr-amd)2*", "rev-vdW-DF2": [-3.02, 0.0, 3.6, 3.6, 3.6], "r²SCAN+rVV10": [-3.11, 0.0, 3.6, 3.6, 3.6], "optB88-vdW": [-3.23, 0.0, 3.6, 3.6, 3.6], "RPBE": [1.28, 1.28, -18.5, -16.0, -14.3]}, {"step": "Co(iPr-amd)2* → Co(iPr-amd)* + iPr-amd*", "note": "Its top is the highest of several saddles.", "rev-vdW-DF2": [-0.56, 0.71, 5.1, 6.4, 7.3], "r²SCAN+rVV10": [-0.61, 0.5, 7.5, 8.3, 8.9], "optB88-vdW": [-0.42, 0.79, 4.3, 5.7, 6.7], "RPBE": [-0.76, 1.03, 1.7, 3.6, 4.9], "bonds_at_the_saddle": "Co–N 2.87 Å", "log10_prefactor": 12.7}, {"step": "Co(iPr-amd)* → Co* + iPr-amd*", "rev-vdW-DF2": [0.1, 0.55, 6.9, 7.9, 8.6], "r²SCAN+rVV10": [0.1, 0.55, 6.8, 7.8, 8.5], "optB88-vdW": [0.12, 0.57, 6.7, 7.7, 8.4], "RPBE": [0.16, 0.85, 3.7, 5.3, 6.4], "bonds_at_the_saddle": "Co–N 2.61 Å", "log10_prefactor": 12.7}, {"step": "iPr-amd* → CH3CH(CH2)NC(CH3)NCH(CH3)CH3* + H*", "times": "2", "rev-vdW-DF2": [-0.18, 0.77, 5.5, 6.6, 7.4], "r²SCAN+rVV10": [-0.29, 0.87, 4.4, 5.7, 6.7], "optB88-vdW": [0.01, 0.94, 3.7, 5.1, 6.2], "RPBE": [0.35, 1.31, -0.3, 1.9, 3.4], "bonds_at_the_saddle": "C–H 1.58 Å", "log10_prefactor": 13.4}, {"step": "CH3CH(CH2)NC(CH3)NCH(CH3)CH3* → CH3CH(CH)NC(CH3)NCH(CH3)CH3* + H*", "times": "2", "rev-vdW-DF2": [-0.08, 0.54, 8.9, 9.7, 10.3], "r²SCAN+rVV10": [0.06, 0.83, 5.8, 7.2, 8.1], "optB88-vdW": [-0.08, 0.58, 8.4, 9.3, 10.0], "RPBE": [-0.18, 0.65, 7.7, 8.7, 9.5], "bonds_at_the_saddle": "C–H 1.70 Å", "log10_prefactor": 14.5}, {"step": "CH3CH(CH)NC(CH3)NCH(CH3)CH3* → CH3CH(CH)NC(CH3)NCH(CH2)CH3* + H*", "times": "2", "rev-vdW-DF2": [-0.06, 0.74, 6.5, 7.6, 8.4], "r²SCAN+rVV10": [-0.07, 0.92, 4.6, 6.0, 7.0], "optB88-vdW": [0.13, 0.82, 5.6, 6.9, 7.8], "RPBE": [0.39, 0.95, 4.2, 5.7, 6.8], "bonds_at_the_saddle": "C–H 1.57 Å", "log10_prefactor": 14.1}, {"step": "CH3CH(CH)NC(CH3)NCH(CH2)CH3* → CH3CH(CH)NC(CH3)NCH(CH)CH3* + H*", "times": "2", "rev-vdW-DF2": [-0.2, 0.56, 8.6, 9.4, 10.0], "r²SCAN+rVV10": [-0.4, 0.76, 6.4, 7.6, 8.5], "optB88-vdW": [-0.17, 0.52, 8.9, 9.7, 10.3], "RPBE": [-0.14, 0.48, 9.4, 10.1, 10.6], "bonds_at_the_saddle": "C–H 1.68 Å", "log10_prefactor": 14.3}, {"step": "CH3CH(CH)NC(CH3)NCH(CH)CH3* → CH3CH(C)NC(CH3)NCH(CH)CH3* + H*", "times": "2", "rev-vdW-DF2": [-0.09, 0.48, 9.0, 9.8, 10.3], "r²SCAN+rVV10": [0.47, 0.93, 4.2, 5.8, 6.9], "optB88-vdW": [-0.09, 0.5, 8.8, 9.6, 10.2], "RPBE": [-0.13, 0.51, 8.7, 9.5, 10.1], "bonds_at_the_saddle": "C–H 1.59 Å", "log10_prefactor": 14.0}, {"step": "CH3CH(C)NC(CH3)NCH(CH)CH3* → CH3CH(CH)NC(CH3)N* + CH3CHC*", "times": "2", "rev-vdW-DF2": [-0.54, 0.58, 7.8, 8.8, 9.5], "r²SCAN+rVV10": [-0.9, 0.26, 11.3, 11.6, 11.9], "optB88-vdW": [-0.5, 0.62, 7.4, 8.4, 9.2], "RPBE": [-0.53, 0.82, 5.2, 6.7, 7.7], "bonds_at_the_saddle": "C–N 2.01 Å", "log10_prefactor": 13.9}, {"step": "CH3CH(CH)NC(CH3)N* → CH3CH(C)NC(CH3)N* + H*", "times": "2", "rev-vdW-DF2": [-0.21, 0.53, 8.7, 9.5, 10.1], "r²SCAN+rVV10": [0.38, 0.8, 5.9, 7.2, 8.1], "optB88-vdW": [-0.24, 0.57, 8.3, 9.2, 9.8], "RPBE": [-0.41, 0.62, 7.7, 8.7, 9.4], "bonds_at_the_saddle": "C–H 1.69 Å", "log10_prefactor": 14.2}, {"step": "CH3CH(C)NC(CH3)N* → CH3C(N)N* + CH3CHC*", "times": "2", "rev-vdW-DF2": [-0.18, 0.75, 6.0, 7.3, 8.2], "r²SCAN+rVV10": [-0.38, 0.47, 8.9, 9.7, 10.2], "optB88-vdW": [-0.1, 0.81, 5.3, 6.7, 7.7], "RPBE": [0.06, 1.08, 2.4, 4.3, 5.7], "bonds_at_the_saddle": "C–N 2.04 Å", "log10_prefactor": 13.8}, {"step": "CH3C(N)N* → CH3CN* + N*", "times": "2", "rev-vdW-DF2": [-0.34, 0.81, 5.2, 6.7, 7.7], "r²SCAN+rVV10": [-0.01, 1.06, 2.5, 4.4, 5.8], "optB88-vdW": [-0.33, 0.78, 5.4, 6.8, 7.8], "RPBE": [-0.22, 0.84, 4.9, 6.4, 7.5], "bonds_at_the_saddle": "C–N 1.96 Å", "log10_prefactor": 13.7}, {"step": "CH3CHC* → CH2CHC* + H*", "times": "4", "rev-vdW-DF2": [-0.06, 0.84, 5.1, 6.4, 7.4], "r²SCAN+rVV10": [-0.16, 0.99, 3.6, 5.1, 6.3], "optB88-vdW": [0.1, 0.95, 4.1, 5.5, 6.6], "RPBE": [0.33, 1.13, 2.0, 3.9, 5.2], "bonds_at_the_saddle": "C–H 1.57 Å", "log10_prefactor": 13.9}, {"step": "CH2CHC* → CHCHC* + H*", "times": "4", "rev-vdW-DF2": [-0.05, 0.45, 9.6, 10.2, 10.7], "r²SCAN+rVV10": [0.1, 0.67, 7.3, 8.3, 9.1], "optB88-vdW": [-0.01, 0.5, 9.0, 9.8, 10.3], "RPBE": [0.05, 0.56, 8.4, 9.3, 9.9], "bonds_at_the_saddle": "C–H 1.66 Å", "log10_prefactor": 14.2}, {"step": "CH3CN* → CH2CN* + H*", "times": "2", "rev-vdW-DF2": [0.39, 0.87, 5.1, 6.4, 7.4], "r²SCAN+rVV10": [0.44, 1.07, 2.9, 4.7, 5.9], "optB88-vdW": [0.45, 0.96, 4.0, 5.6, 6.7], "RPBE": [0.56, 1.07, 2.9, 4.6, 5.9], "bonds_at_the_saddle": "C–H 1.60 Å", "log10_prefactor": 14.0}, {"step": "CH2CN* → CHCN* + H*", "times": "2", "rev-vdW-DF2": [0.15, 0.84, 5.3, 6.6, 7.6], "r²SCAN+rVV10": [0.02, 0.94, 4.2, 5.8, 6.8], "optB88-vdW": [0.22, 0.9, 4.6, 6.1, 7.1], "RPBE": [0.3, 0.96, 4.0, 5.6, 6.7], "bonds_at_the_saddle": "C–H 1.59 Å", "log10_prefactor": 14.0}, {"step": "CHCHC* → CHC* + CH*", "times": "4", "rev-vdW-DF2": [-0.07, 0.83, 4.9, 6.4, 7.4], "r²SCAN+rVV10": [-0.01, 0.93, 3.8, 5.5, 6.6], "optB88-vdW": [-0.05, 0.88, 4.4, 5.9, 7.1], "RPBE": [-0.01, 0.91, 4.1, 5.7, 6.8], "bonds_at_the_saddle": "C–C 2.00 Å", "log10_prefactor": 13.7}, {"step": "CHCN* → CN* + CH*", "times": "2", "rev-vdW-DF2": [-0.37, 0.61, 6.1, 7.2, 8.0], "r²SCAN+rVV10": [-0.04, 0.8, 4.1, 5.6, 6.6], "optB88-vdW": [-0.41, 0.58, 6.4, 7.5, 8.2], "RPBE": [-0.31, 0.67, 5.5, 6.7, 7.6], "bonds_at_the_saddle": "C–C 2.24 Å", "log10_prefactor": 12.6}, {"step": "CHC* → CH* + C*", "times": "4", "rev-vdW-DF2": [0.49, 1.36, -1.0, 1.4, 3.2], "r²SCAN+rVV10": [1.23, 1.84, -6.2, -2.9, -0.5], "optB88-vdW": [0.47, 1.36, -1.1, 1.3, 3.1], "RPBE": [0.66, 1.48, -2.4, 0.3, 2.2], "bonds_at_the_saddle": "C–C 1.91 Å", "log10_prefactor": 13.3}, {"step": "CN* + H* → HCN*", "times": "2", "rev-vdW-DF2": [-0.03, 0.89, 4.2, 5.9, 7.0], "r²SCAN+rVV10": [0.04, 1.07, 2.4, 4.3, 5.7], "optB88-vdW": [-0.03, 0.91, 4.0, 5.7, 6.9], "RPBE": [-0.04, 0.91, 4.0, 5.7, 6.9], "bonds_at_the_saddle": "C–H 1.60 Å", "log10_prefactor": 13.7}, {"step": "CH* + N* → HCN*", "times": "10", "rev-vdW-DF2": [0.03, 1.24, -0.1, 2.2, 3.9], "r²SCAN+rVV10": [-0.79, 0.91, 3.4, 5.1, 6.3], "optB88-vdW": [0.06, 1.26, -0.3, 2.0, 3.7], "RPBE": [-0.16, 1.16, 0.8, 3.0, 4.5], "bonds_at_the_saddle": "C–N 1.89 Å", "log10_prefactor": 13.1}, {"step": "HCN* → HCN(g)", "times": "12", "rev-vdW-DF2": [1.91, 1.91, -3.1, 0.4, 2.8], "r²SCAN+rVV10": [2.08, 2.08, -4.9, -1.1, 1.5], "optB88-vdW": [1.76, 1.76, -1.4, 1.7, 3.9], "RPBE": [1.01, 1.01, 6.5, 8.3, 9.5], "log10_prefactor": 17.2}, {"step": "2 H* → H2*, with no saddle by assumption", "times": "11", "note": "Many starts of H2* fell apart as they relaxed on the learned potential PET-MAD, so the simulation lets it split and rejoin with no saddle, beside any path that has one. DFT didn't test that.", "reaction_energy_eV": {"rev-vdW-DF2": 0.81, "r²SCAN+rVV10": 0.94, "optB88-vdW": 0.78, "RPBE": 0.78}}, {"step": "H2* → H2(g)", "times": "11", "rev-vdW-DF2": [0.29, 0.29, 11.6, 12.0, 12.3], "r²SCAN+rVV10": [0.34, 0.34, 11.0, 11.6, 11.9], "optB88-vdW": [0.22, 0.22, 12.4, 12.7, 12.9], "RPBE": [0.02, 0.02, 13.0, 13.1, 13.1], "log10_prefactor": 14.6}, {"step": "Co* → Co(s)", "reaction_energy_eV": {"rev-vdW-DF2": -1.03, "r²SCAN+rVV10": -0.95, "optB88-vdW": -0.98, "RPBE": -0.94}}]}, {"dose": "NH3", "sum": "12 NH3(g) + 4 C* → 4 HCN(g) + 16 H2(g) + 8 N*", "steps": [{"step": "NH3(g) → NH3*", "times": "12", "rev-vdW-DF2": [-0.91, 0.0, 5.3, 5.2, 5.2], "r²SCAN+rVV10": [-0.98, 0.0, 5.3, 5.2, 5.2], "optB88-vdW": [-0.9, 0.0, 5.3, 5.2, 5.2], "RPBE": [-0.41, 0.0, 5.3, 5.2, 5.2]}, {"step": "NH3* → NH2* + H*", "times": "12", "rev-vdW-DF2": [-0.07, 1.14, 2.2, 4.0, 5.3], "r²SCAN+rVV10": [-0.19, 1.14, 2.2, 4.0, 5.3], "optB88-vdW": [-0.04, 1.2, 1.5, 3.5, 4.8], "RPBE": [0.12, 1.34, 0.1, 2.3, 3.8], "bonds_at_the_saddle": "N–H 1.46 Å", "log10_prefactor": 14.0}, {"step": "NH2* → NH* + H*", "times": "12", "rev-vdW-DF2": [-0.47, 0.68, 7.5, 8.5, 9.1], "r²SCAN+rVV10": [-0.31, 0.76, 6.7, 7.8, 8.5], "optB88-vdW": [-0.42, 0.76, 6.6, 7.7, 8.5], "RPBE": [-0.29, 0.81, 6.1, 7.3, 8.1], "bonds_at_the_saddle": "N–H 1.35 Å", "log10_prefactor": 14.4}, {"step": "NH* → H* + N*", "times": "12", "rev-vdW-DF2": [0.06, 1.19, 2.1, 4.1, 5.5], "r²SCAN+rVV10": [0.38, 1.5, -1.3, 1.3, 3.1], "optB88-vdW": [0.1, 1.23, 1.6, 3.6, 5.1], "RPBE": [0.2, 1.3, 0.8, 3.0, 4.6], "bonds_at_the_saddle": "N–H 1.49 Å", "log10_prefactor": 14.5}, {"step": "C* + H* → CH*", "times": "4", "rev-vdW-DF2": [-0.28, 0.75, 5.6, 7.0, 8.0], "r²SCAN+rVV10": [-0.4, 0.82, 4.9, 6.4, 7.5], "optB88-vdW": [-0.33, 0.76, 5.5, 7.0, 8.0], "RPBE": [-0.44, 0.75, 5.6, 7.0, 8.0], "bonds_at_the_saddle": "C–H 1.66 Å", "log10_prefactor": 13.7}, {"step": "CH* + N* → HCN*", "times": "4", "values": "as above"}, {"step": "HCN* → HCN(g)", "times": "4", "values": "as above"}, {"step": "2 H* → H2*, with no saddle by assumption", "times": "16", "values": "as above"}, {"step": "H2* → H2(g)", "times": "16", "values": "as above"}]}]}, "competing_reactions": {"fastest_steps_of_each_reactant_and_ligand": {"Co(iPr-amd)2*": [{"step": "Co(iPr-amd)2* → Co(iPr-amd)* + iPr-amd*", "values": "as above"}, {"step": "Co(iPr-amd)2* + H* → Co(iPr-amd)* + HiPr-amd*", "note": "Its top is the highest of several saddles.", "rev-vdW-DF2": [-0.19, 0.98, 4.2, 6.0, 7.2], "r²SCAN+rVV10": [0.05, 1.07, 3.2, 5.2, 6.5], "optB88-vdW": [-0.04, 0.98, 4.2, 6.0, 7.2], "RPBE": [-0.2, 0.74, 6.7, 8.0, 9.0], "bonds_at_the_saddle": "Co–N 3.71 Å, N–H 1.45 Å", "log10_prefactor": 14.6}, {"step": "Co(iPr-amd)2* → Co(CH3CH(CH2)NC(CH3)NCH(CH3)CH3)(iPr-amd)* + H*", "rev-vdW-DF2": [-0.93, 0.87, 2.9, 4.3, 5.2], "r²SCAN+rVV10": [-0.93, 1.16, -0.2, 1.7, 3.1], "optB88-vdW": [-0.76, 1.03, 1.1, 2.8, 4.0], "RPBE": [-0.38, 1.54, -4.3, -1.6, 0.2], "bonds_at_the_saddle": "C–H 1.52 Å", "log10_prefactor": 11.9}, {"step": "Co(iPr-amd)2* → Co(iPr-amd)2(g)", "rev-vdW-DF2": [3.02, 3.02, -10.8, -5.1, -1.2], "r²SCAN+rVV10": [3.11, 3.11, -11.7, -5.9, -1.8], "optB88-vdW": [3.23, 3.23, -12.9, -6.9, -2.7], "RPBE": [-1.28, 0.0, 13.0, 13.1, 13.1], "log10_prefactor": 21.4}], "NH3*": [{"step": "NH3* → NH3(g)", "rev-vdW-DF2": [0.91, 0.91, 6.7, 8.2, 9.2], "r²SCAN+rVV10": [0.98, 0.98, 6.0, 7.6, 8.7], "optB88-vdW": [0.9, 0.9, 6.8, 8.2, 9.2], "RPBE": [0.41, 0.41, 12.1, 12.6, 12.9], "log10_prefactor": 16.2}, {"step": "NH3* + N* → NH2* + NH*", "rev-vdW-DF2": [-0.14, 1.05, 2.8, 4.5, 5.6], "r²SCAN+rVV10": [-0.57, 0.86, 4.8, 6.1, 7.0], "optB88-vdW": [-0.14, 1.05, 2.8, 4.5, 5.6], "RPBE": [-0.08, 1.07, 2.6, 4.3, 5.5], "bonds_at_the_saddle": "N–H 1.17 Å, N–H 1.54 Å", "log10_prefactor": 13.7}, {"step": "iPr-amd* + NH3* → HiPr-amd* + NH2*", "rev-vdW-DF2": [0.29, 1.03, 2.5, 4.1, 5.2], "r²SCAN+rVV10": [0.48, 1.04, 2.3, 4.0, 5.1], "optB88-vdW": [0.34, 1.08, 1.9, 3.6, 4.8], "RPBE": [0.68, 1.38, -1.3, 1.0, 2.6], "bonds_at_the_saddle": "N–H 1.42 Å, N–H 1.20 Å", "log10_prefactor": 13.1}, {"step": "NH3* → NH2* + H*", "values": "as above"}], "iPr-amd*": [{"step": "iPr-amd* → CH3CH(CH2)NC(CH3)NCH(CH3)CH3* + H*", "values": "as above"}, {"step": "iPr-amd* + NH3* → HiPr-amd* + NH2*", "values": "as above"}]}, "the_precursor_alone": {"about": "One dose and purge of the precursor on the clean face at 400 °C, in rev-vdW-DF2's simulation.", "gases_given_off_less_taken_up_per_nm2": {"H2(g)": 14, "HCN(g)": 3.7, "Co(iPr-amd)2(g)": -0.97, "CH3CN(g)": 0.11, "HiPr-amd(g)": 0.014}, "left_on_each_nm2": {"C*": 11, "C2*": 0.18, "CN*": 0.071}, "one_of_its_routes": "Co(iPr-amd)2(g) → Co(s) + 4 HCN(g) + 15 H2(g) + 12 C*", "steps": [{"step": "Co(iPr-amd)2(g) → Co(iPr-amd)2*", "values": "as above"}, {"step": "Co(iPr-amd)2* → Co(iPr-amd)* + iPr-amd*", "values": "as above"}, {"step": "Co(iPr-amd)* → Co* + iPr-amd*", "values": "as above"}, {"step": "iPr-amd* → CH3CH(CH2)NC(CH3)NCH(CH3)CH3* + H*", "times": "2", "values": "as above"}, {"step": "CH3CH(CH2)NC(CH3)NCH(CH3)CH3* → CH3CH(CH)NC(CH3)NCH(CH3)CH3* + H*", "times": "2", "values": "as above"}, {"step": "CH3CH(CH)NC(CH3)NCH(CH3)CH3* → CH3CH(CH)NC(CH3)NCH(CH2)CH3* + H*", "times": "2", "values": "as above"}, {"step": "CH3CH(CH)NC(CH3)NCH(CH2)CH3* → CH3CH(CH)NC(CH3)NCH(CH)CH3* + H*", "times": "2", "values": "as above"}, {"step": "CH3CH(CH)NC(CH3)NCH(CH)CH3* → CH3CH(C)NC(CH3)NCH(CH)CH3* + H*", "times": "2", "values": "as above"}, {"step": "CH3CH(C)NC(CH3)NCH(CH)CH3* → CH3CH(CH)NC(CH3)N* + CH3CHC*", "times": "2", "values": "as above"}, {"step": "CH3CH(CH)NC(CH3)N* → CH3CH(C)NC(CH3)N* + H*", "times": "2", "values": "as above"}, {"step": "CH3CH(C)NC(CH3)N* → CH3C(N)N* + CH3CHC*", "times": "2", "values": "as above"}, {"step": "CH3C(N)N* → CH3CN* + N*", "times": "2", "values": "as above"}, {"step": "CH3CHC* → CH2CHC* + H*", "times": "4", "values": "as above"}, {"step": "CH2CHC* → CHCHC* + H*", "times": "4", "values": "as above"}, {"step": "CH3CN* → CH2CN* + H*", "times": "2", "values": "as above"}, {"step": "CH2CN* → CHCN* + H*", "times": "2", "values": "as above"}, {"step": "CHCHC* → CHC* + CH*", "times": "4", "values": "as above"}, {"step": "CHCN* → CN* + CH*", "times": "2", "values": "as above"}, {"step": "CHC* → CH* + C*", "times": "4", "values": "as above"}, {"step": "CH* → C* + H*", "times": "8", "rev-vdW-DF2": [0.28, 1.03, 3.3, 5.1, 6.3], "r²SCAN+rVV10": [0.4, 1.22, 1.3, 3.4, 4.9], "optB88-vdW": [0.33, 1.09, 2.7, 4.5, 5.9], "RPBE": [0.44, 1.2, 1.6, 3.6, 5.1], "bonds_at_the_saddle": "C–H 1.66 Å", "log10_prefactor": 14.2}, {"step": "CN* + H* → HCN*", "times": "2", "values": "as above"}, {"step": "CH* + N* → HCN*", "times": "2", "values": "as above"}, {"step": "HCN* → HCN(g)", "times": "4", "values": "as above"}, {"step": "2 H* → H2*, with no saddle by assumption", "times": "15", "values": "as above"}, {"step": "H2* → H2(g)", "times": "15", "values": "as above"}, {"step": "Co* → Co(s)", "values": "as above"}]}, "by_thermodynamics": {"about": "Each reactant's most favourable overall reaction by itself or with the film, whatever its rate, among the calculated solids and this network's gases, by rev-vdW-DF2's free energy at 300 °C.", "Co(iPr-amd)2": {"reaction": "Co(iPr-amd)2(g) → Co(s) + 15/2 C(s) + 2 N2(g) + 17/2 CH4(g)", "electronic energy, and free energy at 200, 300 and 400 °C with each gas at 1 bar, in eV": {"rev-vdW-DF2": [-4.5, -11.55, -12.83, -14.09], "r²SCAN+rVV10": [-3.9, -10.94, -12.23, -13.49], "optB88-vdW": [-4.57, -11.61, -12.9, -14.16], "RPBE": [-5.61, -12.66, -13.94, -15.2]}, "agreement": "The functionals agree on the sign at 300 °C, where they differ by up to 1.71 eV, or 13% of its mean size."}, "NH3": {"reaction": "NH3(g) → 3/2 H2(g) + 1/2 N2(g)", "electronic energy, and free energy at 200, 300 and 400 °C with each gas at 1 bar, in eV": {"rev-vdW-DF2": [0.84, -0.01, -0.12, -0.24], "r²SCAN+rVV10": [0.99, 0.14, 0.03, -0.09], "optB88-vdW": [0.77, -0.08, -0.19, -0.31], "RPBE": [0.8, -0.05, -0.16, -0.28]}, "agreement": "The functionals disagree on the sign at 300 °C, where they differ by up to 0.22 eV, or 176% of its mean size."}}, "decomposition_in_the_gas": {"method": "Single points in Gaussian bases in our DFT code, on PBE0-D3(BJ) structures, for the single steps that a search with the learned potential OrbMol-v2 found likeliest. Saddles have transition-state theory's rates, and bonds that break without one a ceiling, from rejoining at every collision. The rates are for 10 Pa of the vapour in 100 Pa of N2, and are forward ones alone, so less is lost where the products rejoin. Surfaces, chains and routes of several steps aren't counted, and can be far faster. Against 5 measured rates of silanes' and aluminium alkyls' eliminations at high pressure, the rates were off by a mean factor of 18.1 in ωB97M-V, 19.8 in PBE0-D3(BJ) and 86.0 in r²SCAN-D4. As free-energy barriers, in ωB97M-V, 8 differences between them of over 0.2 eV (0.68 on average) were 29% off, and 100% had the right sign. So ωB97M-V missed our pass mark (tenfold, with differences under 50% off and 85% right in sign). No transition metal's rate was checked, nor the slowing at low pressure. These rates aren't in the simulation.", "Co(iPr-amd)2": {"fastest_at_400_°C": "Co(iPr-amd)2 → CoH(iPr-amd) + CH3CH(CH3)NC(CH3)NC(CH3)CH3", "log10 of the calculated channels' forward rate per second at 200, 300 and 400 °C": {"ωB97M-V": [-5.5, -2.3, 0.0], "PBE0-D3(BJ)": [-6.2, -1.9, 0.3], "r²SCAN-D4": [-5.7, -0.9, 1.3], "ωB97M(2)": [-6.5, -2.5, -0.1]}}, "NH3": {"fastest_at_400_°C": "NH3 → NH2 + H", "log10 of a ceiling on the calculated channels' forward rate per second at 200, 300 and 400 °C": {"ωB97M-V": [-38.2, -29.6, -23.6], "PBE0-D3(BJ)": [-36.8, -28.6, -22.7], "r²SCAN-D4": [-36.3, -28.1, -22.3], "ωB97M(2)": [-38.4, -29.8, -23.8], "CCSD(T)": [-37.9, -29.4, -23.5]}}}}, "simulated_growth": {"about": "Simulated every 25 °C. Growth is the metal's atoms a nm² in the last cycle, and counts from 0.15. It's unlimited, as in chemical vapour deposition, if it's over 30 or if a dose of the precursor by itself still deposits over a quarter as much after 200 to 1,900 s of it, on the shared steps, which lack any traps or routes that this cycle's add. That deposit may then still be changing, by tenfold or more. What one reactant deposits otherwise is named at about that share, and etching is a net loss of the metal. Such rates assume an endless supply of gas. Self-limited growth needn't be saturated, since the cycle may clear the residues that stop a reactant by itself. A window is where growth is self-limited, the metal's share of the deposit is within 9 at.% of the film's, the precursor doesn't go on depositing with its residues, and no foreign solid is named. One is named only if it's favoured at the end of every dose (in unlimited growth, of the precursor's), among the elements and the incomplete set of compounds, nearly all binary, that were calculated. The face also has to hold over one atom a nm² of each of its foreign elements, even if only in whole ligands, so a solid may be favoured within a window too. Of several, the one that gains most for each of its atoms is named, though another may be more stable. Wherever growth passed those tests as self-limited, up to five cycles were also run with the precursor's dose 100 times as long, and likewise with that of any co-reactant with Al or Zn. The precursor's part of a deposit is its metal, and that co-reactant's is all the rest. Unless that part was then under 4.5 atoms a nm², or under 7.5 times the usual growth, whole runs followed with the dose 10 and 100 times as long, and one that swings gives its mean. A rise from one length to the next is steep if each usual dose's length adds over 0.15 atoms a nm², and over a quarter of the usual growth. Growth doesn't count as self-limited where that part passes 45 atoms a nm² (80 for the precursor on a metal, with a co-reactant of Si or B, or with one of Al or Zn where the precursor alone deposits under 0.15) with or after a steep rise, even if it then levels off. Where the hundredfold dose gave under 45, but over 13.5 and over 22.5 times the usual growth, a dose 1,000 times as long was run too, which counts only if its own rise is steep. All those runs start from the clean face, which a longer dose can poison sooner, so a rise can be missed. The amounts are given up to 400 °C, and not for the further runs. All four functionals put every checked deposition from a halide, a carbonyl or RuO4 too far uphill, by about half of its enthalpy's mean size, so a lack of growth, or etching, may be false even where they agree.", "doubt": "As the precursor lands, a ligand already lets go of much of its hold on the metal, so its binding includes that, and its first barriers aren't those of the whole molecule. Whether a search finds such a form is partly chance, and can make similar precursors' binding differ by over 2 eV. The precursor's carbon has no sink in the model's main runs, so any that stays shuts the face, and limits the growth by assumption. A lack of deposition by the precursor alone, or a window's upper end, is therefore no sign that it's stable. In the other limit, if its carbon can also become graphite with no barrier, which may be too easy, the precursor alone first goes on depositing at 375 °C in rev-vdW-DF2. Only bare C atoms and chains become graphite, so any other fragments can jam the face, and delay that by over 100 K. Each functional takes free Co(iPr-amd)2 at its own lowest spin, with 1 unpaired electron in rev-vdW-DF2, but 3 in r²SCAN+rVV10 and 3 in RPBE. On the face they all began from rev-vdW-DF2's spin, so one that favours another may bind it too weakly, by up to several tenths of an eV. Near or below the simulated amounts of C*, DFT's layers rebuild the face or react, so their saturation is unsure, and a real face may go on reacting.", "rev-vdW-DF2": {"outcomes": {"50 to 225 °C": "no growth of Co, with solid C favoured", "250 to 325 °C": "self-limited growth, with solid C favoured", "350 to 650 °C": "self-limited growth"}, "°C": [100, 150, 200, 250, 300, 350, 400], "Co in a cycle": [0, 0, 0.026, 0.19, 0.79, 0.98, 1.0], "Co from the precursor alone, with no sink for its carbon": [0, 0, 0, 0, 0, 0, 0], "Co from the precursor alone, if its residues can form solids, and its carbon graphite, with no barrier": [0.0096, 0, 0, 0, 0.016, 0.1, 0.6], "C left in broken ligands by its first dose": [10, 9.6, 8.4, 8.7, 10, 12], "at_225_°C_where_the_cycles_give_no_growth": {"left_on_each_nm2": {"N*": 6.8, "CN*": 4.4, "C*": 0.86}, "most_limiting_step": "HCN* → HCN(g), in the dose and purge of Co(iPr-amd)2. Its barrier on the bare face is 1.91 eV. Made ten times faster both ways, it raises the growth a few cycles later from 0.071 to 0.21, the most of 26 tried that pile up no residue. Over the last 20 of 200 more cycles the mean growth is 0.21 with that haste, and 0.071 without."}}, "r²SCAN+rVV10": {"outcomes": {"50 to 225 °C": "no growth of Co, with solid C favoured", "250 to 325 °C": "self-limited growth, with solid C favoured", "350 to 650 °C": "self-limited growth"}, "°C": [100, 150, 200, 250, 300, 350, 400], "Co in a cycle": [0, 0, 0.021, 0.15, 0.61, 0.83, 0.78], "Co from the precursor alone, with no sink for its carbon": [0, 0, 0, 0, 0, 0, 0], "Co from the precursor alone, if its residues can form solids, and its carbon graphite, with no barrier": [0, 0.03, 0.31, 2.1, 6.9, 28, 120], "C left in broken ligands by its first dose": [10, 8.7, 6.2, 7.0, 8.8, 9.4, 9.5], "at_225_°C_where_the_cycles_give_no_growth": {"left_on_each_nm2": {"NH*": 4.6, "N*": 3.3, "CN*": 2.3, "C2H2*": 1.1}, "most_limiting_step": "C2H2* → 2 CH*, in the dose and purge of NH3. Its barrier on the bare face is 1.60 eV. Made ten times faster both ways, it raises the growth a few cycles later from 0.072 to 0.13, the most of 30 tried that pile up no residue. Over the last 20 of 200 more cycles the mean growth is 0.13 with that haste, and 0.072 without."}}, "optB88-vdW": {"outcomes": {"50 to 200 °C": "no growth of Co, with solid C favoured", "225 to 300 °C": "self-limited growth, with solid C favoured", "325 to 650 °C": "self-limited growth"}, "°C": [100, 150, 200, 250, 300, 350, 400], "Co in a cycle": [0, 0.014, 0.093, 0.38, 1.1, 1.1, 1.2], "Co from the precursor alone, with no sink for its carbon": [0, 0, 0, 0, 0, 0, 0], "Co from the precursor alone, if its residues can form solids, and its carbon graphite, with no barrier": [0.018, 0.026, 0.0083, 0, 0.018, 0.12, 0.72], "C left in broken ligands by its first dose": [10, 9.6, 9.4, 9.1, 8.8, 10, 12], "at_200_°C_where_the_cycles_give_no_growth": {"left_on_each_nm2": {"C*": 11, "N*": 6.0, "CN*": 0.26, "CHC*": 0.099}, "most_limiting_step": "NH3* + N* → NH2* + NH*, in the dose and purge of NH3. Its barrier on the bare face is 1.05 eV. Made ten times faster both ways, it raises the growth a few cycles later from 0.093 to 0.44, the most of 26 tried that pile up no residue. Over the last 20 of 200 more cycles the mean growth is 0.44 with that haste, and 0.093 without."}}, "RPBE": {"outcomes": {"50 to 650 °C": "no growth of Co"}, "°C": [100, 150, 200, 250, 300, 350, 400], "Co in a cycle": [0, 0, 0, 0, 0, 0, 0], "Co from the precursor alone, with no sink for its carbon": [0, 0, 0, 0, 0, 0, 0], "Co from the precursor alone, if its residues can form solids, and its carbon graphite, with no barrier": [0, 0, 0, 0, 0, 0, 0], "C left in broken ligands by its first dose": [0, 0, 0, 0, 0, 0, 0], "at_400_°C_where_the_cycles_give_no_growth": {"left_on_each_nm2": {"N*": 0.43}}}, "rev-vdW-DF2, if every adsorbate crowds every other": {"50 to 175 °C": "no growth of Co, with solid C favoured", "200 to 250 °C": "no growth of Co, with solid CoN (which is unstable to its elements at 300 °C, and so stands for an impure film) favoured", "275 to 350 °C": "no growth of Co", "375 to 650 °C": "self-limited growth"}}, "one_simulated_cycle": {"about": "Cycle 3 of rev-vdW-DF2's simulation at 375 °C, on each nm². Only the largest amounts are given.", "doses": [{"dose": "Co(iPr-amd)2", "gases_given_off_less_taken_up": {"H2(g)": 13, "HCN(g)": 7.2, "Co(iPr-amd)2(g)": -0.99, "CH3CN(g)": 0.1, "N2(g)": 0.02}, "left_after_its_purge": {"C*": 11, "N*": 4.4, "CN*": 0.15, "C2*": 0.086}}, {"dose": "NH3", "gases_given_off_less_taken_up": {"H2(g)": 36, "NH3(g)": -27, "HCN(g)": 8.5, "N2(g)": 7.6}, "left_after_its_purge": {"N*": 4.7, "CN*": 3.2, "C*": 0.085}}]}, "simulated_window_up_to_400_°C": {"rev-vdW-DF2": "350 to 400 °C", "r²SCAN+rVV10": "350 to 400 °C", "optB88-vdW": "325 to 400 °C", "RPBE": "none", "agreement": "The functionals disagree on whether there is one.", "rev-vdW-DF2, if every adsorbate crowds every other": "375 to 400 °C", "rev-vdW-DF2, if the steps whose tops weren't found have no barrier": "350 to 400 °C", "what the precursor's own deposition leaves of each window if its carbon can also become graphite with no barrier": {"rev-vdW-DF2": "350 to 375 °C", "r²SCAN+rVV10": "none", "optB88-vdW": "325 to 350 °C"}, "caveat": "Within rev-vdW-DF2's window, a long dose of the precursor by itself favours solid C. It might go on decomposing on that solid, which the model can't show, so a real window may end far lower.", "solids_within_a_cycle": "At 375 °C rev-vdW-DF2 favours solid C after Co(iPr-amd)2, by 0.71 eV an atom. The model keeps such atoms on top, for another dose to remove, so a real film may be less pure, or that solid.", "self-limited growth, without the window's other conditions": {"rev-vdW-DF2": "250 to 400 °C", "r²SCAN+rVV10": "250 to 400 °C", "optB88-vdW": "225 to 400 °C", "RPBE": "none"}}}